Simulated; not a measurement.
{"formula": "La2PdGa7", "space_group": "P-4m2", "property": "relaxed structure and formation energy", "method": {"name": "r²SCAN", "program": "dft", "known_error": "On alloys and other crystals with few anions or none in our tests, it missed measured formation enthalpies by 0.05 eV per atom and volumes by 1.5% on average. Its competing phases and elements may have used any of our builds. Put on one zero, their energies agreed within 0.13 meV per atom in nine of ten, but about one magnetic run in fifty ended in another state."}, "notes": ["A learned potential took the relaxation's first steps, and DFT finished it. No distortion of lower symmetry was looked for, except any that an order of spins or orbitals brings, so the crystal may be unstable against one.", "The hull is built from a list of measured and predicted phases of these elements, in the same method. Most of those were relaxed by a learned potential and then loosely by DFT, which in a few left the potential's cell as it was.", "In our tests the cohesive energies of 22 transition metals missed by 0.4 eV per atom on average, and a compound carries its elements' errors in proportion.", "The states at the Fermi level are averaged over about 0.1 eV.", "A label such as Ga1 counts that element's sites, in the structure's order.", "The formation energy is relative to double hcp La, fcc Pd (ferromagnetic in r²SCAN, unlike the real metal; the moments lower that metal by about 10 meV per Pd atom) and α-Ga."], "values": {"formation_energy_eV_per_atom": -0.68, "energy_above_hull_meV_per_atom": 24, "cohesive_energy_eV_per_atom": 3.86, "band_gap_eV": 0.0, "states_at_fermi_level_per_eV_per_atom": 0.36, "unenhanced_sommerfeld_coefficient_mJ_per_K2_per_mol_of_atoms": 0.86, "density_g_per_cm3": 7.26, "volume_Å3_per_atom": 19.94, "magnetic_order": "none", "dimensions_of_bonding": 3, "is_polar": false, "nearest_neighbours_Å": {"Ga–Ga": 2.5, "Pd–Ga": 2.55, "La–Ga": 3.32}, "neighbours": {"La": "14 Ga at 3.32 to 3.42 Å and 2 Pd at 3.40 Å", "Pd": "8 Ga (4 at 2.55 and 4 at 3.08 Å) and 4 La at 3.40 Å [distorted cuboctahedron]", "Ga1": "4 Ga at 2.55 Å, 4 Pd at 3.08 Å and 4 La at 3.40 Å [distorted cuboctahedron]", "Ga2 and Ga3": "8 Ga (4 at 2.60 and 4 at 3.08 Å) and 4 La at 3.42 Å [distorted cuboctahedron]", "Ga4": "5 Ga (1 at 2.50 and 4 at 2.60 Å) and 4 La at 3.32 Å", "Ga5": "3 Ga (1 at 2.50 and 2 at 2.55 Å), 2 Pd at 2.55 Å and 4 La at 3.34 Å"}, "lowest_mixture_of_other_formulas": [{"formula": "La2PdGa10", "space_group": "I4/mmm", "share_of_atoms": 0.4, "formation_energy_eV_per_atom": -0.587, "structure_is_by_analogy": true}, {"formula": "LaPdGa3", "space_group": "Cmcm", "share_of_atoms": 0.346, "formation_energy_eV_per_atom": -0.816, "structure_is_by_analogy": true}, {"formula": "La3Ga8", "space_group": "Immm", "share_of_atoms": 0.254, "formation_energy_eV_per_atom": -0.727, "structure_is_from": "Alexandria"}], "energy_above_that_mixture_meV_per_atom": 22}, "structure": {"cell": {"a": 4.358, "c": 10.5}, "sites": [["La", "2g", 0, 0.5, 0.2483], ["Pd", "1a", 0, 0, 0], ["Ga", "1b", 0.5, 0.5, 0], ["Ga", "1c", 0.5, 0.5, 0.5], ["Ga", "1d", 0, 0, 0.5], ["Ga", "2g", 0, 0.5, 0.6352], ["Ga", "2g", 0, 0.5, 0.8735]], "relaxed_in": "r²SCAN", "before_relaxation": {"source": "a calculated one from the Alexandria database", "space_group": "P-4m2", "cell": {"a": 4.378, "c": 10.622}, "sites": [["La", "2g", 0, 0.5, 0.2477], ["Pd", "1a", 0, 0, 0], ["Ga", "1b", 0.5, 0.5, 0], ["Ga", "1c", 0.5, 0.5, 0.5], ["Ga", "1d", 0, 0, 0.5], ["Ga", "2g", 0, 0.5, 0.6371], ["Ga", "2g", 0, 0.5, 0.8731]]}}, "notes_on_the_results": {"notes": ["The crystal lies 24 meV per atom above another structure of this formula, one built by analogy with a form of Ce₂PdGa₇, in space group P4mm. That structure has a formation energy of −0.704 eV per atom and 20.2 Å³ per atom, and is listed with 10 atoms in its primitive cell. On its own mesh of k-points, that structure's gap is zero in r²SCAN.", "No lower state came from starting with parallel or opposed spins."]}, "run_times": {"relaxation_and_ground_state": ["The learned potential PET-MAD, first guess at the structure, which DFT may not use (10 atoms): 12 s on 4 vCPUs (Intel Xeon).", "r²SCAN single point, 8 runs (10 atoms): from 11 s (196 k-points, light settings) to 26 s (192 k-points, spin-polarised, light settings) on 4 vCPUs, summing to 2.6 min.", "r²SCAN single point, 4 runs (20 atoms, spin-polarised, light settings): from 11 s (98 k-points) to 32 s (96 k-points) on 16 vCPUs, summing to 93 s.", "r²SCAN relaxation (10 atoms, 196 k-points, 5 steps): 24 s on 4 vCPUs (AMD EPYC).", "r²SCAN single point with band energies (10 atoms, 256 k-points, bands at 115 k-points): 14 s on 16 vCPUs (AMD EPYC).", "Together these used 41 vCPU-minutes."]}}